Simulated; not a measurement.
{"conductor": "Ni2Al3 (D513)", "space_group": "P-3m1 (164)", "shape": "a free-standing wire along [0001]", "atoms_in_the_bare_cut's_repeat": "Al24Ni16", "nominal_diameter_nm_at_r²SCAN's_lattice": 1.19, "series": ["The wires of Ni2Al3 (D513) along [0001]", "Conductors' bare wires of about 1.25 nm in diameter"], "about": "The ballistic conductance counts the channels that are open along the current, with the atoms at rest. It's the most that this perfect periodic structure could pass, with ideal contacts, and isn't a resistivity: a real line conducts far less once it's longer than a mean free path, and roughness can scatter its surface's states most.", "method": "Plane-wave PAW DFT in VASP, in r²SCAN, PBEsol and RPBE, at 450 eV, with the datasets Al and Ni, about 11 Å of vacuum and no dipole correction. The structure is r²SCAN's, and in PBEsol and RPBE it's scaled evenly to that method's own bulk volume, without being relaxed again. The self-consistent run, which gives the work function, has a Gaussian smearing of 0.06 eV, and k-points that span 60 Å or more. In its fixed potential we took the bands and their slopes at 39 k-points in r²SCAN, on a mesh that is 3 times as fine near the Fermi level. Our own script then continued each level linearly across its cell of that mesh, found the chemical potential at 300 K, and averaged the number of open channels over the electrons' energies. The bulk's values are calculated likewise, along the same direction. The nominal diameter and cross-section are those of a cylinder that holds the conductor's atoms at the bulk's mean volume for an atom. The excess energy is at 0 K, over as much of the bulk crystal as its atoms make. 1 fΩ m² is 10⁻¹⁵ Ω m², and one quantum is 77.5 µS.", "structure_found_by": "Of the round cuts of about this diameter through the crystal, we took the one that breaks the fewest bonds for its girth and keeps near the formula, by a count of bonds and not by DFT. It keeps r²SCAN's bulk lattice along its axis, in the shortest repeat. PBEsol relaxed all its atoms, both as cut and from a shaken start with no symmetry. The shaken one ended no lower, to within 11 meV, so r²SCAN then relaxed the other. Longer repeats and other packings weren't searched, so it needn't be the lowest form, and a real wire might reconstruct or break up. r²SCAN's relaxation has 0.1 eV of smearing, and k-points that span 80 Å or more. With those it also tried a start with parallel moments and one with mixed signs. No moment of 0.1 μB stayed that lowers the cell by 3 meV, so the final runs start with no spin.", "tests": "Our sums gave free electrons' exact conductance within 1% in one, two and three dimensions, but they can miscount at a node or a small gap, usually upwards, unless the mesh there is very fine. Several metals' bulk conductances are within about 1% of those that a second code, our DFT code, gave by another method, and CoSi's and CuAl2's within 3%. A finer mesh moved most tested bulks' by at most about 1%. In six wires, of Cu, Ru, Mo, NiAl, CoSi and NbAs, a cutoff of 600 eV, 5 Å more vacuum or denser k-points in the self-consistent run moved r²SCAN's conductance by at most 1.3%, its excess energy by 0.2% and its work function by 0.09 eV (2%). Two other settings matter more. ", "lab_check": "The conductance hasn't been checked against measurements. The work functions missed our check, on 24 clean faces of ten elements, in films of 1.5 nm or more, against Derry, Kern and Worth's recommended values (as arXiv:1902.07811 quotes them). On average r²SCAN's were 0.28 eV (5.9%) off, PBEsol's 0.20 eV (4.2%) and RPBE's 0.41 eV (8.7%), mostly too low, where our mark was 5%. Their changes between faces were 38 to 43% off, against a mark of 35%, though about 89% had the right sign.", "results": {"r²SCAN": {"ballistic_conductance_along": {"[0001]": {"in_quanta_of_2e2_over_h": 9.03, "per_area_of_the_cross_section_per_fOhm_m2": 0.631, "the_bulk's_per_fOhm_m2": 0.427, "over_the_bulk's": 1.48, "quanta_with_the_chemical_potential_shifted_by_eV": {"-0.2": 9.37, "-0.1": 8.72, "+0.1": 9.61, "+0.2": 9.32}, "conductivity_over_the_bulk's_if_all_states_had_one_lifetime": 0.885}}, "density_of_states_at_the_chemical_potential_per_eV_and_atom_of_the_conductor": 0.499, "the_bulk's_density_of_states": 0.245, "work_function_eV": 4.58, "excess_energy_eV_per_atom": 0.574, "excess_energy_per_nominal_surface_J_m2": 2.03}, "PBEsol": {"lengths_scaled_by": 1.0001, "ballistic_conductance_along": {"[0001]": {"in_quanta_of_2e2_over_h": 9.21, "per_area_of_the_cross_section_per_fOhm_m2": 0.644, "the_bulk's_per_fOhm_m2": 0.462, "over_the_bulk's": 1.39, "quanta_with_the_chemical_potential_shifted_by_eV": {"-0.2": 9.12, "-0.1": 9.01, "+0.1": 9.74, "+0.2": 9.23}, "conductivity_over_the_bulk's_if_all_states_had_one_lifetime": 0.869}}, "density_of_states_at_the_chemical_potential_per_eV_and_atom_of_the_conductor": 0.502, "the_bulk's_density_of_states": 0.273, "work_function_eV": 4.56, "excess_energy_eV_per_atom": 0.573, "excess_energy_per_nominal_surface_J_m2": 2.02}, "RPBE": {"lengths_scaled_by": 1.017, "ballistic_conductance_along": {"[0001]": {"in_quanta_of_2e2_over_h": 9.0, "per_area_of_the_cross_section_per_fOhm_m2": 0.608, "the_bulk's_per_fOhm_m2": 0.449, "over_the_bulk's": 1.35, "quanta_with_the_chemical_potential_shifted_by_eV": {"-0.2": 8.93, "-0.1": 9.24, "+0.1": 9.5, "+0.2": 8.79}, "conductivity_over_the_bulk's_if_all_states_had_one_lifetime": 0.864}}, "density_of_states_at_the_chemical_potential_per_eV_and_atom_of_the_conductor": 0.521, "the_bulk's_density_of_states": 0.286, "work_function_eV": 4.41, "excess_energy_eV_per_atom": 0.48, "excess_energy_per_nominal_surface_J_m2": 1.64}}, "agreement_on_the_conductance_per_area": {"[0001]": {"range_across_methods_as_percent_of_their_mean": 6, "it_is": "above the bulk's in every method"}}, "inside_the_wire": {"about": "In r²SCAN. The shares of the conductance along [0001] weigh each state by its projections on the atoms' spheres, which favour d orbitals.", "a_bond_joins_atoms_of_the_ideal_cut_within_A": 2.91, "percent_of_the_bulk's_bonds_lost": 20, "mean_change_in_a_bond's_length_percent": -0.9, "widest_distance_across_between_nuclei_A": 11.3, "percent_of_atoms_that_lost_a_bond": 60, "percent_of_the_conductance_on_those": 67}, "structure_in_r²SCAN": {"repeat_A": [[4.8657, 0.0, 0.0]], "currents'_directions": {"[0001]": [1.0, 0.0, 0.0]}, "atoms_A": [["Al", 3.147, 4.633, 9.171], ["Ni", 0.721, 4.661, 9.186], ["Al", 1.719, 6.617, 10.315], ["Ni", 4.145, 6.59, 10.3], ["Al", 0.0, 4.624, 11.476], ["Al", 0.0, 6.626, 8.01], ["Al", 1.726, 2.673, 10.337], ["Ni", 4.129, 2.653, 10.328], ["Al", 3.139, 6.587, 12.596], ["Ni", 0.737, 6.605, 12.609], ["Al", 1.726, 4.663, 6.89], ["Ni", 4.129, 4.645, 6.877], ["Al", 3.139, 8.577, 9.149], ["Ni", 0.737, 8.597, 9.158], ["Al", 0.009, 8.549, 11.431], ["Al", -0.009, 2.701, 8.055], ["Al", 3.142, 2.636, 12.666], ["Ni", 0.705, 2.692, 12.61], ["Al", 1.724, 4.589, 13.793], ["Ni", 4.161, 4.61, 13.716], ["Al", 3.142, 6.661, 5.693], ["Ni", 0.705, 6.639, 5.769], ["Al", 1.724, 8.614, 6.82], ["Ni", 4.161, 8.558, 6.876], ["Al", 3.143, 0.676, 9.167], ["Ni", 0.708, 0.725, 9.145], ["Al", 1.723, 8.599, 13.74], ["Ni", 4.157, 8.593, 13.687], ["Al", 3.143, 2.651, 5.746], ["Ni", 0.708, 2.657, 5.799], ["Al", 1.723, 10.574, 10.319], ["Ni", 4.157, 10.525, 10.34], ["Al", 0.241, 0.729, 11.439], ["Al", -0.24, 6.605, 14.831], ["Al", -0.241, 10.521, 8.047], ["Al", 0.241, 4.645, 4.655], ["Al", 1.715, 0.741, 6.924], ["Ni", 4.151, 0.791, 6.954], ["Al", 3.15, 10.509, 12.562], ["Ni", 0.715, 10.459, 12.531]]}, "run_times": ["r²SCAN relaxation of a bulk crystal, in VASP, 2 runs (5 atoms): 68 to 247 s each on 16 vCPUs (AMD EPYC).", "r²SCAN bands of a bulk crystal, in VASP (5 atoms): 416 s on 32 vCPUs (AMD EPYC).", "PBEsol relaxation of a bulk crystal, in VASP, 2 runs (5 atoms): 26 to 65 s each on 16 vCPUs (Intel Xeon).", "PBEsol bands of a bulk crystal, in VASP (5 atoms): 139 s on 32 vCPUs (AMD EPYC).", "RPBE relaxation of a bulk crystal, in VASP, 2 runs (5 atoms): 31 to 54 s each on 16 vCPUs (AMD EPYC).", "RPBE bands of a bulk crystal, in VASP (5 atoms): 192 s on 32 vCPUs (AMD EPYC).", "PBEsol relaxation of a wire, in VASP, 2 runs (40 atoms): 709 to 721 s each on 32 vCPUs (AMD EPYC, Intel Xeon).", "r²SCAN relaxation of a wire, in VASP (40 atoms): 2,297 s on 32 vCPUs (AMD EPYC).", "r²SCAN single point of a wire, in VASP, 2 runs (40 atoms): 1,678 to 2,753 s each on 32 vCPUs (AMD EPYC, Intel Xeon).", "r²SCAN bands of a wire, in VASP (40 atoms): 2,525 s on 32 vCPUs (AMD EPYC).", "r²SCAN single point of a bulk crystal, in VASP (5 atoms): 129 s on 16 vCPUs (AMD EPYC).", "PBEsol bands of a wire, in VASP (40 atoms): 1,700 s on 32 vCPUs (AMD EPYC).", "PBEsol single point of a bulk crystal, in VASP (5 atoms): 41 s on 16 vCPUs (AMD EPYC).", "RPBE bands of a wire, in VASP (40 atoms): 1,624 s on 32 vCPUs (AMD EPYC).", "RPBE single point of a bulk crystal, in VASP (5 atoms): 72 s on 16 vCPUs (Intel Xeon)."]}